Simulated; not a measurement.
{"material": "amorphous Hf₀.₉Zr₀.₁O₂ on monolayer WS₂", "family": "amorphous insulators on monolayer channels", "design": {"channel": "WS2", "host": "Hf", "guest": "Zr", "share": 0.1, "nitrogen": 0}, "what": "one cell of amorphous Hf₀.₉Zr₀.₁O₂", "formula": "Hf30Zr3O66", "method": "Quenched from the melt with the learned potential PET-MAD, which also gave the vibrations, and relaxed with its cell in r²SCAN (our DFT code). The gap with vibrations is from one snapshot, so its difference from the gap at rest is noisy. A gap is at Γ. It passes over one filled level for every 20 anions, and up to as many empty ones that are spread over fewer than ten atoms. The optical permittivity is from r²SCAN in VASP.", "check_against_measurements": {"summary": "This method failed its check, against 20 barriers for holes by photoemission on MoS₂ and WS₂ of one or more layers. A change of insulator was 1.31 eV off (root mean square), where 0.5 was allowed and predicting no change gives 1.28. The values were 1.0 eV off, and the worst, one each of TiO₂ and ZnO, 2.5 eV. Three changes of channel on silica were 0.95 eV off, against 0.57. Six conduction edges by internal photoemission were from 0.4 eV too low to 1.4 eV too high. These figures are from before hydrogen was tethered to the anions in the melt. The channel's gap, which the barrier for electrons subtracts, is unchecked, as are the density, the permittivity and the bonds.", "properties": {}}, "caveats": ["By our own rule, a cell is partly crystallised if its cations' strongest Bragg peak is over half a perfect crystal's. Glassy ones have 0.15 to 0.4 of it, and some lie between.", "The hybrid's gaps of these glasses can miss those of real films by about 2 eV either way. Silica's is 9.9 eV against a measured 8.9 (Afanas'ev and Stesmans, 2000)."], "quench_ps": 14.4, "partly_crystallised": false, "density_g_cm3": 8.118, "optical_permittivity_zz": 3.935, "gap_ev": {"r2scan": 4.618, "hse06": 5.693, "dielectric_dependent_pbe0": 6.49, "dielectric_dependent_pbe0_with_vibrations": 5.868}, "cations": {"Hf": {"anions_around": 6.333, "median_bond_angstrom": 2.091}, "Zr": {"anions_around": 7.0, "median_bond_angstrom": 2.165}}, "largest_force_left_ev_angstrom": 0.052, "structure_from_learned_potential": {"lattice_angstrom": [[11.136, 0.0, 0.0], [0.0, 11.136, 0.0], [0.0, 0.0, 11.136]], "sites_fractional": [["Hf", 0.7249, 0.9536, 0.4769], ["O", 0.2515, 0.2614, 0.3613], ["O", 0.1896, 0.0703, 0.9779], ["O", 0.0885, 0.7425, 0.1981], ["Hf", 0.8036, 0.1969, 0.3365], ["Hf", 0.9333, 0.46, 0.4263], ["Hf", 0.4016, 0.3316, 0.7815], ["Hf", 0.1199, 0.2624, 0.6362], ["O", 0.9826, 0.1805, 0.9612], ["O", 0.509, 0.663, 0.9492], ["O", 0.6894, 0.0283, 0.0095], ["Hf", 0.8039, 0.5415, 0.7021], ["O", 0.5318, 0.8857, 0.1532], ["O", 0.5599, 0.8458, 0.8363], ["O", 0.2965, 0.833, 0.8887], ["Hf", 0.0154, 0.573, 0.1707], ["Hf", 0.5572, 0.0171, 0.7855], ["O", 0.9233, 0.4834, 0.8304], ["Hf", 0.7217, 0.9114, 0.155], ["O", 0.9583, 0.1698, 0.6879], ["O", 0.6972, 0.1272, 0.7358], ["O", 0.5168, 0.2251, 0.8762], ["O", 0.7715, 0.289, 0.9524], ["O", 0.3918, 0.4437, 0.1894], ["O", 0.1351, 0.0482, 0.2186], ["Hf", 0.0207, 0.0293, 0.0832], ["O", 0.2947, 0.8976, 0.1096], ["O", 0.1326, 0.1191, 0.5275], ["Hf", 0.9888, 0.9999, 0.5841], ["Hf", 0.3945, 0.8339, 0.2642], ["Hf", 0.6802, 0.246, 0.6049], ["O", 0.4581, 0.4997, 0.8008], ["O", 0.847, 0.8938, 0.591], ["O", 0.4068, 0.469, 0.4621], ["Hf", 0.1002, 0.5086, 0.9129], ["Hf", 0.4493, 0.8337, 0.9916], ["O", 0.0558, 0.9166, 0.4265], ["Hf", 0.6242, 0.1911, 0.019], ["O", 0.5113, 0.2919, 0.6297], ["O", 0.3917, 0.1016, 0.4796], ["Hf", 0.2104, 0.043, 0.383], ["O", 0.1095, 0.9477, 0.7071], ["O", 0.5752, 0.477, 0.0619], ["O", 0.5165, 0.2811, 0.3593], ["O", 0.8999, 0.3488, 0.2801], ["Zr", 0.3797, 0.5406, 0.016], ["Hf", 0.3809, 0.2936, 0.4864], ["O", 0.8452, 0.5075, 0.0988], ["O", 0.0458, 0.3852, 0.0442], ["O", 0.6971, 0.2868, 0.1758], ["O", 0.6337, 0.5223, 0.3431], ["O", 0.5353, 0.9214, 0.3961], ["Hf", 0.2278, 0.3821, 0.2258], ["O", 0.0671, 0.8894, 0.9786], ["O", 0.6355, 0.58, 0.6268], ["Hf", 0.896, 0.2867, 0.8152], ["Hf", 0.9581, 0.8119, 0.3139], ["O", 0.0229, 0.6444, 0.9953], ["O", 0.3632, 0.0326, 0.269], ["O", 0.7143, 0.6314, 0.8372], ["O", 0.3893, 0.9933, 0.7068], ["O", 0.901, 0.148, 0.1786], ["O", 0.3597, 0.7012, 0.1078], ["O", 0.7689, 0.366, 0.7097], ["O", 0.435, 0.0198, 0.9496], ["O", 0.2505, 0.1801, 0.7929], ["Hf", 0.1762, 0.759, 0.0246], ["O", 0.4552, 0.7331, 0.611], ["Hf", 0.4303, 0.9057, 0.5487], ["Hf", 0.7085, 0.5925, 0.015], ["O", 0.2947, 0.8826, 0.4214], ["Hf", 0.5669, 0.4068, 0.2343], ["O", 0.0914, 0.4701, 0.3055], ["Hf", 0.1612, 0.2454, 0.9424], ["O", 0.2391, 0.6197, 0.9007], ["O", 0.2845, 0.3411, 0.6347], ["O", 0.7765, 0.8453, 0.3389], ["Hf", 0.3332, 0.0787, 0.0973], ["O", 0.282, 0.3893, 0.9191], ["O", 0.7906, 0.3266, 0.4724], ["Hf", 0.2388, 0.9865, 0.8151], ["O", 0.8727, 0.0749, 0.4469], ["O", 0.9254, 0.6308, 0.3205], ["O", 0.4479, 0.6952, 0.3503], ["O", 0.4916, 0.1714, 0.1436], ["O", 0.7189, 0.7451, 0.0905], ["O", 0.5971, 0.9454, 0.6177], ["O", 0.9083, 0.9088, 0.1642], ["Hf", 0.5402, 0.6618, 0.7631], ["O", 0.0779, 0.3403, 0.8035], ["O", 0.0429, 0.3772, 0.5354], ["Hf", 0.5216, 0.1015, 0.3269], ["O", 0.1963, 0.5295, 0.1021], ["O", 0.6895, 0.0591, 0.2646], ["Zr", 0.5237, 0.5937, 0.4695], ["O", 0.2424, 0.2444, 0.1087], ["O", 0.6536, 0.1301, 0.467], ["Zr", 0.8837, 0.3121, 0.0998], ["O", 0.8901, 0.5752, 0.5579]]}, "structure_after_r2scan": {"lattice_angstrom": [[10.97, 0.252, -0.154], [0.252, 11.578, -0.269], [-0.154, -0.269, 10.78]], "sites_fractional": [["Hf", 0.7266, 0.9685, 0.4827], ["O", 0.229, 0.3445, 0.3716], ["O", 0.175, 0.0619, 0.9657], ["O", 0.0789, 0.7614, 0.2025], ["Hf", 0.7897, 0.2007, 0.332], ["Hf", 0.8834, 0.4881, 0.3929], ["Hf", 0.3858, 0.3034, 0.7916], ["Hf", 0.0862, 0.291, 0.6176], ["O", 0.9724, 0.174, 0.9612], ["O", 0.5187, 0.6566, 0.943], ["O", 0.689, 0.0307, 0.9855], ["Hf", 0.8491, 0.5067, 0.6907], ["O", 0.5395, 0.8768, 0.1481], ["O", 0.5798, 0.8534, 0.8679], ["O", 0.2845, 0.8281, 0.8783], ["Hf", 0.0108, 0.6027, 0.1715], ["Hf", 0.5731, 0.0067, 0.8065], ["O", 0.9973, 0.5611, 0.7635], ["Hf", 0.7224, 0.9145, 0.1426], ["O", 0.9725, 0.157, 0.6833], ["O", 0.7087, 0.1302, 0.7304], ["O", 0.5143, 0.2, 0.8851], ["O", 0.7542, 0.2785, 0.9639], ["O", 0.3825, 0.4238, 0.1744], ["O", 0.1484, 0.0558, 0.217], ["Hf", 0.0154, 0.0358, 0.0885], ["O", 0.2921, 0.8791, 0.1096], ["O", 0.1214, 0.1429, 0.5062], ["Hf", 0.0074, 0.0114, 0.5676], ["Hf", 0.4181, 0.825, 0.2705], ["Hf", 0.6643, 0.2801, 0.6021], ["O", 0.4551, 0.4618, 0.8401], ["O", 0.8879, 0.8829, 0.5308], ["O", 0.4674, 0.4843, 0.4278], ["Hf", 0.108, 0.5099, 0.9014], ["Hf", 0.445, 0.8225, 0.9829], ["O", 0.0815, 0.9293, 0.4124], ["Hf", 0.6165, 0.183, 0.0468], ["O", 0.487, 0.2871, 0.6357], ["O", 0.3607, 0.1514, 0.4516], ["Hf", 0.2253, 0.0334, 0.391], ["O", 0.1317, 0.9512, 0.6853], ["O", 0.5747, 0.5019, 0.0928], ["O", 0.5134, 0.283, 0.3607], ["O", 0.8919, 0.3385, 0.2881], ["Zr", 0.3823, 0.5404, 0.0297], ["Hf", 0.3714, 0.3302, 0.479], ["O", 0.8471, 0.5076, 0.1061], ["O", 0.0489, 0.3829, 0.0442], ["O", 0.6797, 0.299, 0.1862], ["O", 0.6904, 0.5221, 0.3302], ["O", 0.5454, 0.9453, 0.4133], ["Hf", 0.2006, 0.391, 0.2011], ["O", 0.0412, 0.8909, 0.9796], ["O", 0.6232, 0.4744, 0.635], ["Hf", 0.8491, 0.2033, 0.8139], ["Hf", 0.9456, 0.8321, 0.3329], ["O", 0.0199, 0.6446, 0.9915], ["O", 0.3709, 0.0077, 0.2701], ["O", 0.7306, 0.5703, 0.8402], ["O", 0.4125, 0.971, 0.6975], ["O", 0.891, 0.157, 0.1715], ["O", 0.393, 0.6911, 0.1385], ["O", 0.8003, 0.3417, 0.7232], ["O", 0.417, 0.0052, 0.9476], ["O", 0.2598, 0.1741, 0.795], ["Hf", 0.158, 0.7703, 0.0183], ["O", 0.5145, 0.6948, 0.638], ["Hf", 0.4753, 0.8554, 0.5562], ["Hf", 0.7068, 0.5964, 0.028], ["O", 0.3233, 0.8805, 0.4411], ["Hf", 0.555, 0.42, 0.2569], ["O", 0.0511, 0.4806, 0.2925], ["Hf", 0.1458, 0.2402, 0.9333], ["O", 0.2464, 0.6178, 0.9108], ["O", 0.2581, 0.349, 0.636], ["O", 0.757, 0.8679, 0.3261], ["Hf", 0.3148, 0.0666, 0.1011], ["O", 0.263, 0.3824, 0.9226], ["O", 0.7542, 0.336, 0.4631], ["Hf", 0.2598, 0.9854, 0.8054], ["O", 0.8683, 0.0836, 0.4432], ["O", 0.9127, 0.6597, 0.3285], ["O", 0.5137, 0.729, 0.4014], ["O", 0.4666, 0.1595, 0.1476], ["O", 0.7488, 0.7491, 0.0847], ["O", 0.6344, 0.9227, 0.6351], ["O", 0.9065, 0.9315, 0.1793], ["Hf", 0.5537, 0.5821, 0.7717], ["O", 0.0543, 0.3396, 0.7996], ["O", 0.9713, 0.4154, 0.55], ["Hf", 0.5084, 0.1098, 0.3354], ["O", 0.1929, 0.5469, 0.1186], ["O", 0.6743, 0.0792, 0.2369], ["Zr", 0.6017, 0.5896, 0.4829], ["O", 0.2279, 0.2344, 0.1069], ["O", 0.6484, 0.1379, 0.4769], ["Zr", 0.8817, 0.3214, 0.099], ["O", 0.7957, 0.5897, 0.541]]}, "run_times": ["r²SCAN and HSE06 on the channel in our DFT code, 2 runs (3 to 12 atoms): 22 to 28 s each on 16 vCPUs (AMD EPYC, Intel Xeon).", "melt, quench and vibrations of the glass with PET-MAD, 6 runs (99 atoms): 1,699 to 2,197 s each on 4 vCPUs (AMD EPYC).", "r²SCAN relaxation of the glass in our DFT code, 6 runs (99 atoms): 256 to 1,039 s each on 16 vCPUs (AMD EPYC, Intel Xeon).", "levels of the glass in our DFT code, once with HSE06 and twice with dielectric-dependent PBE0, 6 runs (99 atoms): 452 to 1,726 s each on 16 vCPUs (AMD EPYC, Intel Xeon).", "melt and quench of the film with PET-MAD, 16 runs (123 atoms): 655 to 2,129 s each on 4 vCPUs (AMD EPYC, Intel Xeon).", "relaxation of the sheet on the film with PET-MAD and D3, 16 runs (159 atoms): 345 to 742 s each on 4 vCPUs (AMD EPYC, Intel Xeon).", "r²SCAN+rVV10 relaxation of the stack in our DFT code, 16 runs (159 atoms): 82 to 187 s each on 16 vCPUs (AMD EPYC, Intel Xeon)."]}